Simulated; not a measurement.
{"formula": "Ca8PdAu2", "space_group": "C2/m", "property": "relaxed structure and formation energy", "method": {"name": "r²SCAN", "program": "our DFT code", "known_error": "On alloys and other crystals with few anions or none in our tests, it missed measured formation enthalpies by 0.05 eV per atom and volumes by 1.5% on average. Its competing phases and elements may have used any of our builds. Put on one zero, their energies agreed within 0.13 meV per atom in nine of ten, but about one magnetic run in fifty ended in another state."}, "notes": ["A learned potential took the relaxation's first steps, and DFT finished it. No distortion of lower symmetry was looked for, except any that an order of spins or orbitals brings, so the crystal may be unstable against one.", "The values with spin–orbit coupling rest on a further run, with no atom moved. All the others leave it out. In our tests on six compounds, our DFT code and VASP differed by 0.01 eV per atom on average in the coupling's effect on the formation energy.", "The hull is built from a list of measured and predicted phases of these elements, in the same method. Most of those were relaxed by a learned potential and then loosely by DFT, which in a few left the potential's cell as it was.", "In our tests the cohesive energies of 22 transition metals missed by 0.4 eV per atom on average, and a compound carries its elements' errors in proportion.", "The states at the Fermi level are averaged over about 0.1 eV.", "A label such as Ca1 counts that element's sites, in the structure's order.", "The formation energy is relative to fcc Ca, fcc Pd (ferromagnetic in r²SCAN, unlike the real metal; the moments lower that metal by about 10 meV per Pd atom) and fcc Au.", "Our list of phases has no other structure of this formula, so none was compared."], "structure": {"cell": {"a": 19.086, "b": 4.953, "c": 7.304, "beta": 105.58}, "sites": [["Ca", "4i", 0.0923, 0, 0.4419], ["Ca", "4i", 0.1666, 0, 0.9691], ["Ca", "4i", 0.2889, 0, 0.6768], ["Ca", "4i", 0.4649, 0, 0.1946], ["Pd", "2a", 0, 0, 0], ["Au", "4i", 0.314, 0, 0.2866]], "relaxed_in": "r²SCAN", "before_relaxation": {"source": "a calculated one from the Alexandria database", "space_group": "C2/m", "cell": {"a": 18.837, "b": 5.057, "c": 7.301, "beta": 105.87}, "sites": [["Ca", "4i", 0.0927, 0, 0.4447], ["Ca", "4i", 0.1651, 0, 0.9686], ["Ca", "4i", 0.2909, 0, 0.6796], ["Ca", "4i", 0.4675, 0, 0.2005], ["Pd", "2a", 0, 0, 0], ["Au", "4i", 0.3147, 0, 0.2877]]}}, "values": {"formation_energy_eV_per_atom": -0.446, "energy_above_hull_meV_per_atom": 72, "cohesive_energy_eV_per_atom": 2.96, "band_gap_eV": 0.0, "states_at_fermi_level_per_eV_per_atom": 0.86, "unenhanced_sommerfeld_coefficient_mJ_per_K2_per_mol_of_atoms": 2.02, "density_g_per_cm3": 4.1, "volume_Å3_per_atom": 30.23, "magnetic_order": "none", "formation_energy_with_spin_orbit_eV_per_atom": -0.458, "band_gap_with_spin_orbit_eV": 0.0, "states_at_fermi_level_with_spin_orbit_per_eV_per_atom": 0.84, "dimensions_of_bonding": 3, "is_polar": false, "nearest_neighbours_Å": {"Ca–Au": 3.01, "Ca–Pd": 3.02}, "neighbours": {"Ca1": "1 Pd at 3.24 Å, 2 Au at 3.37 Å and 10 Ca at 3.60 to 4.07 Å", "Ca2": "3 Au (1 at 3.13 and 2 at 3.18 Å), 1 Pd at 3.25 Å and 9 Ca at 3.50 to 4.07 Å", "Ca3": "3 Au (1 at 3.01 and 2 at 3.22 Å) and 8 Ca at 3.52 to 3.68 Å", "Ca4": "2 Pd at 3.02 Å, 1 Au at 3.13 Å and 7 Ca at 3.45 to 3.99 Å", "Pd": "8 Ca (4 at 3.02, 2 at 3.24 and 2 at 3.25 Å) [cube]", "Au": "9 Ca at 3.01 to 3.37 Å"}, "lowest_mixture_of_other_formulas": [{"formula": "Ca5Au2", "space_group": "C2/c", "share_of_atoms": 0.636, "formation_energy_eV_per_atom": -0.573, "structure_is_from": "the Materials Project"}, {"formula": "Ca3Pd", "space_group": "Pnma", "share_of_atoms": 0.364, "formation_energy_eV_per_atom": -0.424, "structure_is_from": "the Materials Project"}], "energy_above_that_mixture_meV_per_atom": 72}, "notes_on_the_results": {"notes": ["No lower state came from starting with parallel or opposed spins."]}, "run_times": {"relaxation_and_ground_state": ["The learned potential PET-MAD, first guess at the structure, which DFT may not use (11 atoms): 6 s on 4 vCPUs (AMD EPYC).", "Our DFT code, r²SCAN single point, 2 runs (11 atoms): 34 s (135 k-points, light settings) and 88 s (36 k-points, spin-polarised) on 4 vCPUs (Intel Xeon).", "Our DFT code, r²SCAN single point, 11 runs (11 atoms): from 14 s (280 k-points) to 73 s (135 k-points, spin-polarised, light settings) on 16 vCPUs (Intel Xeon), summing to 6.5 min.", "Our DFT code, r²SCAN relaxation (11 atoms, 135 k-points, 5 steps): 17 s on 16 vCPUs (Intel Xeon).", "Our DFT code, r²SCAN single point with band energies (11 atoms, 144 k-points, bands at 215 k-points): 35 s on 16 vCPUs (Intel Xeon).", "Our DFT code, r²SCAN single point with density of states (11 atoms, 72 k-points, 576-point k-mesh for the density of states): 20 s on 16 vCPUs (Intel Xeon).", "Our DFT code, r²SCAN+SOC single point with density of states (11 atoms, 72 k-points, 576-point k-mesh for the density of states): 1.8 min on 16 vCPUs (Intel Xeon).", "Together these used 2.7 vCPU-hours."]}}